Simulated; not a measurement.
{"formula": "Eu(SH)I", "space_group": "P6_3mc", "property": "band gap", "method": {"name": "HSE06, without phonons or spin–orbit coupling, but for the values that name the coupling", "program": "our DFT code", "known_error": "In our tests on three rock-salt chalcogenides of divalent europium, HSE06's gap was 1 to 1.5 eV narrower than the measured one, and we have no test on its other compounds."}, "notes": ["The least direct gap is taken within one spin.", "With divalent europium this gap depends on the code: VASP's is usually about 0.3 eV narrower than our DFT code's.", "HSE06's band edges were sought on its k-mesh, at points where the ground state's bands lie at or near their edges, and where its own levels pointed to a narrower gap. So a place that symmetry doesn't fix is usually taken from those bands, and is only rough.", "That is with the moments along c, and is only an estimate, since a magnet's band edges may be other states in the two methods.", "Coordinates of k are in the reciprocal axes of the conventional cell.", "The remaining notes are on the crystal's structure and ground state.", "r²SCAN can make the volume of a compound of divalent Eu 5% too small.", "r²SCAN puts europium's filled 4f states too high, so the real gap may be much wider than r²SCAN's.", "r²SCAN+rVV10 can choose the wrong magnetic order, or give one to a crystal that really has none."], "structure": {"cell": {"a": 4.808, "c": 11.178}, "sites": [["Eu", "2b", "1/3", "2/3", 0], ["H", "2a", 0, 0, 0.1936], ["S", "2a", 0, 0, 0.0735], ["I", "2b", "1/3", "2/3", 0.3212]], "relaxed_in": "r²SCAN+rVV10", "starting_structure": "a calculated one, made by putting other elements into a structure from the Materials Project or the Crystallography Open Database and relaxing it with the learned potential PET-OMat"}, "values": {"band_gap_eV": 2.88, "gap_type": "indirect", "valence_top_at": "near k = (0.2, 0.2, 0)", "conduction_bottom_at": "M", "least_direct_gap_eV": 2.95, "least_direct_gap_at": "M", "band_gap_with_spin_orbit_eV": 2.61}, "ground_state": {"method": "r²SCAN+rVV10", "program": "our DFT code", "energy_above_hull_meV_per_atom": 31, "band_gap_eV": 0.9, "band_gap_with_spin_orbit_eV": 0.63, "magnetic_order": "ferromagnetic"}, "notes_on_the_results": {"notes": ["Both edges belong to the majority spin.", "The gap with spin–orbit coupling is HSE06's, less the 0.27 eV that the coupling takes from the gap in r²SCAN+rVV10 on this structure."]}, "run_times": {"this_property": ["Our DFT code, HSE06 single point with band energies (8 atoms, 50 k-points, bands at 5 k-points, spin-polarised): 44 s on 16 vCPUs (Intel Xeon)."]}}